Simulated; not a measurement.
{"subject": "A step of wet etching: the Si–O bond of Si(OH)₃–OAl(OH)₂(H₂O), attacked in water by H₃PO₄, with 3 further water molecules", "context": "The cluster is a free molecule that stands for one site of a silicate of Al, with no lattice to hold it. A metal starts with at most four neighbours here, fewer than it has in many solids, and so may react far more easily than its film. Its levels include its uptake of water, which is taken to be fast, so they aren't like for like with a nonmetal's. It can take up only the case's own few waters, which it shares with any second metal, so it may still have too few. The etchant is met in hot phosphoric acid. Clusters and etchants are crossed systematically, so this needn't be a workable etch, and one step's rate isn't a film's etch rate.", "cluster_smiles": "[OH][Al]([OH])(<-[OH2])[O:2][Si:1](O)(O)O", "etchant_smiles": "[OH:3]P(O)(O)=O", "numbered_atoms": "1 is the centre, 2 leaves it, and 3 or an atom like it attacks. Protons on N, O, S and halogens are free to move, so the names are of the starting forms.", "total_charge": 0, "method": {"search": "A learned potential (OrbMol-v2), with a correction for the solvent that we fitted to DFT, searched at random for the complexes, intermediates and saddles, with protons passing directly or by way of the other molecules. It kept only paths on which the named etchant breaks the named bond, though a water may bind the centre too, and which leave the cluster's other bonds whole. So an attack by another of the molecules, on another bond or on a capping group may be faster. It also left out structures with a further bridge to a metal, which can be much lower. Most of that search ran on a quicker network that we taught to copy the potential, which then refined the lowest. A second search tried more of the waters on each metal, and other ways of sharing them and their protons, at the minima and saddles of the likelier paths, and a third did so again at those that then seemed to decide the barrier. DFT converged those that seemed clearly lower, and ωB97M-V chose among them. B3LYP-D4 binds each of a metal's ligands about 10 kJ/mol more weakly than ωB97M-V. That, and its liking for H₃O⁺, were then allowed for in choosing those forms, the paths and the side wells. All structures are closed shells, so no path by way of radicals, or of the solid's own electrons and holes, was searched.", "structures_and_vibrations": "B3LYP-D4 in PySCF, in a C-PCM continuum of water with SMD's radii (but at least 2 Å for metals), then converged the lowest candidates, followed each saddle downhill to both its ends by relaxations in short steps, and gave the vibrations, by differences of its forces. Its basis is def2-SVP on H to F, and def2-TZVP on heavier atoms without the main groups' f functions, with diffuse functions on N, chalcogens and halogens. Every structure, vibration and energy here is from DFT or beyond. ", "energies": "Final energies are single points by PySCF, in the def2-TZVPD basis with density fitting, in SMD's continuum of water at 25 °C, with SMD18's radii for Br and I and at least 2 Å for each metal. Elements past Kr have def2's scalar-relativistic core potentials, and there is no other relativity, no spin–orbit coupling and no counterpoise correction. The second continuum is C-PCM, with 1.2 times the van der Waals radii (1.32 Å for H, and at least 2.4 Å for metals) and no surface tensions. The values in a vacuum are on the same structures. There most ions with two or more negative charges don't bind their last electrons, which only the basis holds in. CCSD(T) is a composite estimate of its basis limit in a vacuum, with ωB97M-V's solvation energy added: Hartree–Fock in quadruple zeta, MP2's correlation extrapolated from triple and quadruple zeta (both by PySCF), and Psi4's DLPNO-CCSD(T) less its local MP2 in triple zeta, with its normal cut-offs, but for a tight one on pairs and looser ones on triples. The bases are jun-cc-pV(n+d)Z for H, B to F and Al to Cl, cc-pwCVnZ for the d block, and aug-cc-pwCVnZ less its highest diffuse shell for the heavier p block, with core potentials from Cu on. The d block's outer cores and the heavier p block's d shells are correlated, and other cores are frozen. On 14 small reactions of ours, the local approximation was 0.014 eV (0.6% of their mean size) from canonical CCSD(T) on average, and at most 0.04 eV (3%), and bound every complex a little too weakly.", "charges_and_bond_orders": "Charges, Wiberg's bond orders (both in intrinsic atomic orbitals) and frontier levels are ωB97M-V's in SMD. Atoms are numbered by their lines in that point's own structure, and angles are in degrees.", "free_energies": "A free energy adds to each method's energy the zero-point and thermal terms of a rigid rotor and harmonic oscillator, with Grimme's free-rotor entropy for soft modes, at 1 mol/L. Each state is the lowest arrangement that was found for it, with no symmetry number or entropy of conformers, so values are for one bond. Changes of conformer and of hydrogen bonds, the moves of protons away from an intermediate's centre or within the reactants' and products' complexes, and a metal's uptake of water are all taken to be fast.", "barriers_and_rates": "The barrier is the largest rise in free energy along the path, from the separate reactants, their complex, or any intermediate that is reached before that rise's top. B3LYP-D4, with estimated thermal terms, judges which minima off the path are so reached. But where such a minimum seemed deep enough to raise the barrier, and its way in lay within about 30 kJ/mol of that top, ωB97M-V at 25 °C settles it for all methods. Every method's barrier is along the path that is lowest by ωB97M-V, which needn't be its own lowest. Rates are Eyring's, with no tunnelling or recrossing. The continuum is that of pure water at 25 °C at every temperature, which is a rough stand-in for a hot or concentrated bath, and its own entropy is counted in the energy. Bringing molecules together costs a gas's entropy here, so a barrier from the separate reactants probably grows too fast with temperature, by roughly 15 kJ/mol in 100 K, and these rates give no reliable activation energy."}, "known_errors": "These calculations missed their check against measurements, in every method. On 31 measured rates of molecules in water, ωB97M-V's barriers are 13 kJ/mol (17%) off on average, which is over a hundredfold in rate. It orders 49 of 53 clearly different pairs of molecules' rates rightly, but its differences are about as far off as the measured ones are large. Against 19 etch rates of Si, Ge and their compounds, each taken as one site's barrier, it's 27 kJ/mol (30%) off, and orders only 16 of 21 clear pairs rightly, so it doesn't predict selectivities. Its 22 activation energies are 30 kJ/mol (51%) too low on average. No molecule tested an oxidation, fluoride's attack on Si, or any bond of Si or Ge but Si–O, and nothing tested HfO₂, ZrO₂, a low-k film or any III–V compound but AlN. For Si–O bonds, ωB97M-V's barriers are 13 kJ/mol (19%) too high on average for four methylsiloxanes with H₃O⁺ and OH⁻, but 30 (30%) too low against six etch rates of silica. In our own tests, three new searches in place of the one, with an earlier and less thorough way of following them up, moved 102 barriers by 4 kJ/mol (6%) on average, 13 of them by over 10, and by at most 26. Converging and vibrating the structures again in a triple-zeta basis on every atom moved 21 smaller cases' barriers by 1.2 kJ/mol (1.4%) on average, and by at most 4. The forces leave out the grid's response. Adding it, on a finer grid, moved 34 structures' free energies by 0.3 kJ/mol on average (0.4% of a typical barrier), and by at most 3.", "separate_reactants": {"about": "The zero of every level is the cluster alone at 1 mol/L, and the etchant together with its waters at 1 mol/L, each in the continuum. Its metal has taken up no more water there, so the other levels include any that it then binds.", "cluster": {"centre": "Si6", "centre's_charge": 1.95, "centre's_neighbours": [{"atoms": "Si6–O5", "group": "O(Al), which leaves", "length_ang": 1.6, "bond_order": 0.81, "charge": -1.08, "hydrogen_bonds_accepted": 0}, {"atoms": "Si6–O7", "group": "OH", "length_ang": 1.637, "bond_order": 0.75, "charge": -0.91, "hydrogen_bonds_accepted": 0, "angle_from_the_leaving_atom": 115}, {"atoms": "Si6–O8", "group": "OH", "length_ang": 1.662, "bond_order": 0.68, "charge": -0.89, "hydrogen_bonds_accepted": 1, "angle_from_the_leaving_atom": 104}, {"atoms": "Si6–O9", "group": "OH", "length_ang": 1.637, "bond_order": 0.75, "charge": -0.91, "hydrogen_bonds_accepted": 0, "angle_from_the_leaving_atom": 114}], "highest_filled_eV": -10.998, "lowest_empty_eV": 0.437}, "etchant_with_its_waters": {"molecules": "H₃PO₄ + 3 H₂O", "highest_filled_eV": -11.023, "imaginary_modes_counted_as_real_per_cm": ["14i"]}}, "mechanism": "associative: the centre takes a new group, and the bond breaks afterwards", "lowest_path_found": [{"point": "the reactants' complex", "molecules": "AlSiH₁₃O₉²⁺ + HPO₄²⁻ + H₂O", "free_energy_at_25_C_kJ_per_mol": {"ωB97M-V": -23.6, "PBE0-D3(BJ)": -22.7, "r²SCAN-D4": -36.4, "LC-ωPBE-D3(BJ)": -25.5, "ωB97M-V in C-PCM": -12.9}, "energy_without_thermal_terms_by_ωB97M-V_kJ_per_mol": -111.3, "centre": "Si6", "centre's_charge": 1.91, "centre's_neighbours": [{"atoms": "Si6–O5", "group": "O(Al), which leaves", "length_ang": 1.592, "bond_order": 0.83, "charge": -1.06, "hydrogen_bonds_accepted": 0}, {"atoms": "Si6–O7", "group": "OH", "length_ang": 1.639, "bond_order": 0.76, "charge": -0.96, "hydrogen_bonds_accepted": 0, "angle_from_the_leaving_atom": 113}, {"atoms": "Si6–O8", "group": "OH", "length_ang": 1.648, "bond_order": 0.73, "charge": -0.92, "hydrogen_bonds_accepted": 0, "angle_from_the_leaving_atom": 109}, {"atoms": "Si6–O9", "group": "OH", "length_ang": 1.664, "bond_order": 0.68, "charge": -0.92, "hydrogen_bonds_accepted": 1, "angle_from_the_leaving_atom": 111}]}, {"point": "saddle 1", "what": "Between the two ends of its descents, Si6–O14 forms and H25 moves from O10 to O5.", "unstable_mode_per_cm": "854i", "that_mode_mostly_changes": ["O5–H25", "O10–H25"], "free_energy_at_25_C_kJ_per_mol": {"ωB97M-V": 23.5, "PBE0-D3(BJ)": 24.2, "r²SCAN-D4": 8.2, "LC-ωPBE-D3(BJ)": 17.9, "ωB97M-V in C-PCM": 28.1}, "energy_without_thermal_terms_by_ωB97M-V_kJ_per_mol": -67.1, "centre": "Si6", "centre's_charge": 1.87, "centre's_neighbours": [{"atoms": "Si6–O5", "group": "O(Al), which leaves", "length_ang": 1.678, "bond_order": 0.65, "charge": -0.96, "hydrogen_bonds_accepted": 1}, {"atoms": "Si6–O7", "group": "OH", "length_ang": 1.694, "bond_order": 0.65, "charge": -0.88, "hydrogen_bonds_accepted": 1, "angle_from_the_leaving_atom": 116}, {"atoms": "Si6–O8", "group": "OH", "length_ang": 1.667, "bond_order": 0.73, "charge": -0.91, "hydrogen_bonds_accepted": 0, "angle_from_the_leaving_atom": 122}, {"atoms": "Si6–O9", "group": "OH", "length_ang": 1.756, "bond_order": 0.55, "charge": -0.88, "hydrogen_bonds_accepted": 1, "angle_from_the_leaving_atom": 90}, {"atoms": "Si6–O14", "group": "O(P)", "length_ang": 1.873, "bond_order": 0.46, "charge": -1.01, "hydrogen_bonds_accepted": 0, "angle_from_the_leaving_atom": 90}], "other_changing_bonds": [{"atoms": "O5–H25", "length_ang": 1.225, "bond_order": 0.39}, {"atoms": "O10–H25", "length_ang": 1.198, "bond_order": 0.43}]}, {"point": "intermediate 1", "what": "an adduct", "molecules": "AlSiH₁₄PO₁₃ + H₂O", "free_energy_at_25_C_kJ_per_mol": {"ωB97M-V": 14.0, "PBE0-D3(BJ)": 22.4, "r²SCAN-D4": 7.6, "LC-ωPBE-D3(BJ)": 12.8, "ωB97M-V in C-PCM": 14.9}, "energy_without_thermal_terms_by_ωB97M-V_kJ_per_mol": -80.9, "centre": "Si6", "centre's_charge": 1.87, "centre's_neighbours": [{"atoms": "Si6–O5", "group": "OH(Al), which leaves", "length_ang": 1.743, "bond_order": 0.53, "charge": -0.83, "hydrogen_bonds_accepted": 0}, {"atoms": "Si6–O7", "group": "OH", "length_ang": 1.763, "bond_order": 0.53, "charge": -0.85, "hydrogen_bonds_accepted": 2, "angle_from_the_leaving_atom": 86}, {"atoms": "Si6–O8", "group": "OH", "length_ang": 1.663, "bond_order": 0.74, "charge": -0.91, "hydrogen_bonds_accepted": 0, "angle_from_the_leaving_atom": 120}, {"atoms": "Si6–O9", "group": "OH", "length_ang": 1.662, "bond_order": 0.73, "charge": -0.91, "hydrogen_bonds_accepted": 0, "angle_from_the_leaving_atom": 117}, {"atoms": "Si6–O14", "group": "O(P)", "length_ang": 1.818, "bond_order": 0.51, "charge": -1.0, "hydrogen_bonds_accepted": 0, "angle_from_the_leaving_atom": 88}], "imaginary_modes_counted_as_real_per_cm": ["44i"]}, {"point": "saddle 2", "what": "Between the two ends of its descents, Si6–O5 breaks.", "unstable_mode_per_cm": "155i", "that_mode_mostly_changes": ["O5–Si6"], "free_energy_at_25_C_kJ_per_mol": {"ωB97M-V": 38.4, "PBE0-D3(BJ)": 39.0, "r²SCAN-D4": 29.8, "LC-ωPBE-D3(BJ)": 39.0, "ωB97M-V in C-PCM": 35.9}, "energy_without_thermal_terms_by_ωB97M-V_kJ_per_mol": -48.9, "centre": "Si6", "centre's_charge": 1.91, "centre's_neighbours": [{"atoms": "Si6–O5", "group": "OH(Al), which leaves", "length_ang": 2.288, "bond_order": 0.21, "charge": -0.91, "hydrogen_bonds_accepted": 0}, {"atoms": "Si6–O7", "group": "OH", "length_ang": 1.641, "bond_order": 0.77, "charge": -0.9, "hydrogen_bonds_accepted": 0, "angle_from_the_leaving_atom": 80}, {"atoms": "Si6–O8", "group": "OH", "length_ang": 1.686, "bond_order": 0.66, "charge": -0.89, "hydrogen_bonds_accepted": 1, "angle_from_the_leaving_atom": 178}, {"atoms": "Si6–O9", "group": "OH", "length_ang": 1.664, "bond_order": 0.7, "charge": -0.87, "hydrogen_bonds_accepted": 1, "angle_from_the_leaving_atom": 79}, {"atoms": "Si6–O14", "group": "O(P)", "length_ang": 1.643, "bond_order": 0.67, "charge": -0.98, "hydrogen_bonds_accepted": 0, "angle_from_the_leaving_atom": 83}]}, {"point": "the products' complex", "molecules": "SiH₄PO₇⁻ + AlH₆O₄⁺ + 3 H₂O", "free_energy_at_25_C_kJ_per_mol": {"ωB97M-V": -2.3, "PBE0-D3(BJ)": -19.7, "r²SCAN-D4": -20.2, "LC-ωPBE-D3(BJ)": -8.1, "ωB97M-V in C-PCM": -0.9}, "energy_without_thermal_terms_by_ωB97M-V_kJ_per_mol": -75.3, "centre": "Si6", "centre's_charge": 1.95, "centre's_neighbours": [{"atoms": "Si6–O5", "group": "OH(Al), which leaves", "length_ang": 3.778, "bond_order": 0, "charge": -0.93, "hydrogen_bonds_accepted": 1}, {"atoms": "Si6–O7", "group": "OH", "length_ang": 1.609, "bond_order": 0.81, "charge": -0.94, "hydrogen_bonds_accepted": 0}, {"atoms": "Si6–O8", "group": "OH", "length_ang": 1.634, "bond_order": 0.75, "charge": -0.91, "hydrogen_bonds_accepted": 0}, {"atoms": "Si6–O9", "group": "OH", "length_ang": 1.635, "bond_order": 0.74, "charge": -0.91, "hydrogen_bonds_accepted": 1}, {"atoms": "Si6–O14", "group": "O(P)", "length_ang": 1.651, "bond_order": 0.67, "charge": -0.99, "hydrogen_bonds_accepted": 0}]}], "barrier": {"at_25_C_kJ_per_mol": {"ωB97M-V": 62.0, "PBE0-D3(BJ)": 61.6, "r²SCAN-D4": 66.2, "LC-ωPBE-D3(BJ)": 64.5, "ωB97M-V in C-PCM": 48.8}, "range_over_the_methods_kJ_per_mol": 17.4, "that_range_as_percent_of_ωB97M-V's_barrier": 28, "by_ωB97M-V_it_runs": "from the reactants' complex to saddle 2", "its_parts_by_ωB97M-V_kJ_per_mol": {"energy_in_a_vacuum": -130.0, "the_continuum": 192.5, "zero_point_energy": -2.2, "thermal_enthalpy": -1.9, "minus_T_times_entropy": 3.6}, "the_same_rise_by_the_structures'_B3LYP-D4_kJ_per_mol": 67.0}, "rates": [{"celsius": 25, "barrier_by_ωB97M-V_kJ_per_mol": 62.0, "log10_of_the_rate_per_second_with_1_mol_per_L_of_etchant": {"ωB97M-V": 1.9, "PBE0-D3(BJ)": 2.0, "r²SCAN-D4": 1.2, "LC-ωPBE-D3(BJ)": 1.5, "ωB97M-V in C-PCM": 4.3}}, {"celsius": 80, "barrier_by_ωB97M-V_kJ_per_mol": 62.8, "log10_of_the_rate_per_second_with_1_mol_per_L_of_etchant": {"ωB97M-V": 3.6, "PBE0-D3(BJ)": 3.6, "r²SCAN-D4": 3.0, "LC-ωPBE-D3(BJ)": 3.2, "ωB97M-V in C-PCM": 5.5}}, {"celsius": 160, "barrier_by_ωB97M-V_kJ_per_mol": 72.9, "log10_of_the_rate_per_second_with_1_mol_per_L_of_etchant": {"ωB97M-V": 4.2, "PBE0-D3(BJ)": 4.1, "r²SCAN-D4": 4.7, "LC-ωPBE-D3(BJ)": 4.1, "ωB97M-V in C-PCM": 4.5}}], "net_reaction": {"about": "That bond's reaction with the neutral reagent, between separate molecules in the continuum with no explicit water, each at 1 mol/L but for water, which is pure. Against eight measured equilibria, ωB97M-V's net reactions are 28 kJ/mol (109%) too favourable for the four in which HF replaces a borate's OH, and 6 (47%) off on average for the rest.", "smiles": "O=P(O)(O)O + [OH][Al]([OH])(<-[OH2])[O][Si](O)(O)O >> O=P(O)(O)O[Si](O)(O)O + [OH][Al]([OH])([OH])<-[OH2]", "free_energy_at_25_C_kJ_per_mol": {"ωB97M-V": 23.4, "PBE0-D3(BJ)": 25.3, "r²SCAN-D4": 26.0, "LC-ωPBE-D3(BJ)": 23.5, "CCSD(T)": 23.1, "ωB97M-V in C-PCM": 28.5}, "energy_without_thermal_terms_by_ωB97M-V_kJ_per_mol": 30.6}, "other_saddles_or_held_points": {"about": "These are the structures' own B3LYP-D4 energies, with no thermal terms, above the reactants' complex. None is on the paths above.", "list": [{"between": ["an adduct", "an adduct"], "is_a_saddle": true, "energy_kJ_per_mol": 63.8, "changing_bonds_ang": ["O–H 1.25", "O–H 1.17"]}, {"between": ["the reactants' complex", "an adduct"], "is_a_saddle": true, "energy_kJ_per_mol": 64.1, "changing_bonds_ang": ["Si–O 2.25"]}, {"between": ["an adduct", "an adduct"], "is_a_saddle": true, "energy_kJ_per_mol": 70.0, "changing_bonds_ang": ["O–H 1.22", "O–H 1.20"]}, {"between": ["intermediate 1", "an adduct"], "is_a_saddle": true, "energy_kJ_per_mol": 71.1, "changing_bonds_ang": ["O–H 1.19", "O–H 1.23"]}, {"between": ["the reactants' complex", "an adduct"], "is_a_saddle": true, "energy_kJ_per_mol": 71.8, "changing_bonds_ang": ["O–H 1.41", "Si–O 2.12", "O–H 1.41", "O–H 1.07", "O–H 1.07"]}, {"between": ["the products' complex", "an adduct"], "is_a_saddle": true, "energy_kJ_per_mol": 86.1, "changing_bonds_ang": ["O–Si 2.01", "O–H 1.53", "O–H 1.21", "O–H 1.03", "O–H 1.20"]}, {"between": ["intermediate 1", "an adduct"], "is_a_saddle": true, "energy_kJ_per_mol": 95.4, "changing_bonds_ang": ["O–H 1.26", "O–H 1.16"]}]}, "starts_in_the_search": 9606, "series": ["Si(OH)₃ bound to a metal through O, in which what changes is the group that leaves", "Si(OH)₃–OAl(OH)₂(H₂O) with each etchant"], "structures_ang": {"the separate cluster": ["O 0.134 1.216 2.750", "Al 0.740 0.417 1.334", "O 2.472 0.324 1.316", "O 0.028 -1.332 1.302", "O 0.112 0.955 -0.204", "Si -0.574 0.390 -1.535", "O 0.335 0.539 -2.889", "O -0.872 -1.205 -1.175", "O -1.940 1.174 -1.977", "H -0.822 1.285 2.871", "H 2.945 0.291 2.158", "H -0.344 -1.583 0.410", "H 0.518 -2.089 1.665", "H 1.223 0.153 -2.888", "H -1.303 -1.795 -1.811", "H -2.653 1.261 -1.327"], "the reactants' complex": ["O -2.426 0.185 1.999", "Al -0.620 0.420 1.275", "O 1.179 0.752 0.779", "O -0.117 -1.273 2.019", "O -1.167 -0.220 -0.284", "Si -1.055 -0.365 -1.866", "O -1.017 -1.923 -2.370", "O -2.368 0.354 -2.555", "O 0.291 0.431 -2.435", "O 3.616 -2.860 -0.678", "P 2.089 -2.285 -0.646", "O 1.658 -2.560 0.789", "O 2.174 -0.773 -0.940", "O 1.294 -3.023 -1.707", "O 0.158 2.972 -1.370", "O -0.227 1.127 3.088", "O -1.007 2.285 0.869", "H -2.739 0.709 2.755", "H 1.639 0.114 0.092", "H 4.015 -2.820 -1.562", "H -0.842 -1.889 2.208", "H -0.166 -2.405 -2.143", "H -2.480 0.269 -3.513", "H 1.115 0.039 -2.037", "H 0.610 -1.806 1.493", "H 0.356 0.612 3.669", "H 1.823 0.960 1.472", "H 0.257 2.106 -1.839", "H -0.367 3.528 -1.966", "H -3.156 0.124 1.360", "H 0.019 2.062 3.186", "H -0.597 2.613 0.004", "H -1.943 2.540 0.852"], "saddle 1": ["O -2.078 1.001 -0.232", "Al -1.036 -0.436 0.656", "O 1.470 -3.255 0.168", "O -0.197 -1.878 1.640", "O 0.607 0.404 0.364", "Si 0.966 1.989 -0.054", "O -0.239 2.820 -0.908", "O 2.445 2.682 0.276", "O 0.297 2.533 1.476", "O 2.145 -0.886 -0.950", "P 1.838 -0.038 -2.233", "O 2.856 -0.140 -3.314", "O 0.430 -0.545 -2.770", "O 1.648 1.417 -1.703", "O -1.136 0.602 2.288", "O -2.812 -1.157 1.198", "O -1.106 -1.376 -0.893", "H -2.597 0.684 -0.988", "H 1.016 -3.876 -0.422", "H 0.248 -1.638 2.469", "H 0.444 -2.458 1.113", "H -0.118 2.775 -1.869", "H 3.087 2.561 -0.439", "H 0.080 3.472 1.548", "H 1.407 -0.354 -0.170", "H 1.761 -2.505 -0.408", "H -0.209 -0.869 -2.024", "H -2.005 0.844 2.647", "H -1.555 1.784 -0.560", "H -2.970 -1.377 2.132", "H -3.113 -1.924 0.682", "H -0.955 -2.329 -0.836", "H -0.620 1.470 2.117"], "intermediate 1": ["O -1.141 2.138 1.310", "Al -0.312 0.402 1.586", "O 1.461 1.177 1.649", "O 0.509 -1.355 1.643", "O -0.048 0.489 -0.374", "Si -0.271 -0.588 -1.726", "O -1.996 -0.460 -1.387", "O -0.481 0.038 -3.252", "O -0.282 -2.217 -1.396", "O 3.879 -1.175 -1.983", "P 2.697 -0.766 -0.970", "O 2.382 -1.923 -0.041", "O 3.065 0.517 -0.254", "O 1.528 -0.551 -1.985", "O -2.635 2.162 -0.854", "O -1.986 -0.520 1.187", "O -0.620 0.539 3.336", "H -1.607 2.503 2.078", "H 1.881 1.183 2.523", "H 4.741 -1.281 -1.546", "H 1.271 -1.606 1.011", "H -2.567 -1.036 -1.916", "H 0.343 0.129 -3.751", "H 0.598 -2.616 -1.305", "H -0.106 -2.105 1.657", "H -2.187 -0.568 0.198", "H 2.166 0.914 0.956", "H -3.587 2.269 -0.703", "H -2.518 1.223 -1.141", "H -1.758 2.212 0.514", "H -2.771 -0.169 1.635", "H 0.584 1.195 -0.586", "H -0.234 -0.154 3.887"], "saddle 2": ["O -3.276 -0.050 -2.516", "Al -1.994 0.129 -1.337", "O -2.783 -1.020 -0.003", "O -2.127 1.533 -0.131", "O -0.491 -0.849 -1.296", "Si 1.595 -0.128 -0.691", "O 1.823 -1.748 -0.575", "O 3.151 0.371 -0.276", "O 1.423 0.602 -2.176", "O -1.088 1.101 2.094", "P 0.311 0.538 2.000", "O 1.257 1.541 2.784", "O 0.514 -0.877 2.459", "O 0.761 0.675 0.475", "O -1.283 -2.567 1.436", "O 3.782 1.022 2.294", "O -1.096 1.423 -2.561", "H -3.998 -0.647 -2.280", "H -3.534 -0.712 0.527", "H -1.815 2.399 -0.437", "H -1.730 1.377 0.830", "H 1.023 -2.286 -0.677", "H 3.885 -0.071 -0.727", "H 2.173 1.164 -2.432", "H -1.769 -2.972 2.171", "H 2.241 1.336 2.684", "H -0.120 1.230 -2.583", "H -0.598 -1.977 1.860", "H -2.206 -1.616 0.586", "H 3.643 0.742 1.354", "H 4.107 0.231 2.751", "H -0.370 -1.332 -2.128", "H -1.411 1.437 -3.479"], "the products' complex": ["O -4.178 0.069 -2.188", "Al -2.575 0.393 -1.640", "O -2.018 -0.634 -0.256", "O -2.491 2.038 -0.862", "O -1.369 0.162 -2.875", "Si 1.902 -0.155 -1.012", "O 1.198 -0.071 -2.456", "O 3.493 0.046 -1.326", "O 1.590 -1.587 -0.288", "O -0.437 2.721 0.357", "P 0.341 1.611 1.015", "O 1.193 2.247 2.176", "O -0.488 0.442 1.507", "O 1.437 1.067 -0.004", "O 1.172 -1.508 2.346", "O 2.806 0.499 3.260", "O -0.792 -2.838 -0.815", "H -4.922 0.201 -1.585", "H -1.441 -0.214 0.477", "H -2.991 2.793 -1.209", "H -1.627 2.372 -0.349", "H 0.202 0.009 -2.580", "H 4.129 -0.049 -0.602", "H 1.518 -1.637 0.705", "H 0.815 -2.281 2.809", "H 1.829 1.604 2.638", "H -0.886 -3.083 -1.748", "H 0.416 -0.884 2.198", "H -1.590 -1.530 -0.488", "H 2.308 -0.331 3.067", "H 2.860 0.551 4.227", "H -1.533 0.471 -3.776", "H 0.129 -2.494 -0.725"]}, "run_times": ["search by a learned potential (OrbMol-v2) plus a model of solvation (33 atoms): 755 s on 32 vCPUs (Intel Xeon).", "convergence of saddles, with the descents to their ends, by B3LYP-D4 in C-PCM water, in PySCF, 14 runs (33 atoms): 579 to 1,965 s each on 16 vCPUs (AMD EPYC).", "relaxation of the lowest candidates by B3LYP-D4 in C-PCM water, in PySCF, 5 runs (33 atoms): 613 to 1,074 s each on 16 vCPUs (AMD EPYC, Intel Xeon).", "search by a learned potential (OrbMol-v2) plus a model of solvation, 6 runs (14 to 33 atoms): 189 to 2,929 s each on 16 vCPUs (AMD EPYC, Intel Xeon).", "vibrations by B3LYP-D4 in C-PCM water, in PySCF, 7 runs (33 atoms): 1,205 to 2,519 s each on 32 vCPUs (AMD EPYC, Intel Xeon).", "def2-TZVPD single points in PySCF, in four functionals in SMD water, and in ωB97M-V also in C-PCM and a vacuum, 12 runs (33 atoms): 1,308 to 1,915 s each on 8 vCPUs (AMD EPYC, Intel Xeon).", "relaxation of the lowest candidates by B3LYP-D4 in C-PCM water, in PySCF, 2 runs (14 to 16 atoms): 173 to 190 s each on 8 vCPUs (AMD EPYC, Intel Xeon).", "vibrations by B3LYP-D4 in C-PCM water, in PySCF, 4 runs (14 to 17 atoms): 196 to 237 s each on 16 vCPUs (AMD EPYC).", "relaxation of the lowest candidates by B3LYP-D4 in C-PCM water, in PySCF, 4 runs (8 to 17 atoms): 66 to 276 s each on 4 vCPUs (AMD EPYC, Intel Xeon).", "def2-TZVPD single points in PySCF, in four functionals in SMD water, and in ωB97M-V also in C-PCM and a vacuum, 6 runs (8 to 17 atoms): 113 to 324 s each on 4 vCPUs (AMD EPYC, Intel Xeon).", "search by a learned potential (OrbMol-v2) plus a model of solvation, 2 runs (8 to 10 atoms): 161 to 229 s each on 4 vCPUs (AMD EPYC).", "vibrations by B3LYP-D4 in C-PCM water, in PySCF, 2 runs (8 to 10 atoms): 79 to 184 s each on 4 vCPUs (AMD EPYC)."]}